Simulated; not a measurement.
{"series": "Reduction of V(IV) with 1 × chloride, at a net charge of q, to V(III), with no proton", "what_changes": "the net charge q, by protons", "about": "These values are gathered from the members' own records, and the series may have further members that aren't given here. A pair of members is compared in the methods that have both. The methods disagree on it if two put it in opposite orders, each by more than any stated margin, and it's otherwise too close to tell if one is within that margin. Signs are counted likewise. A percentage is null where the mean size is within the margin. Agreement between methods doesn't show that they're right.", "quantities": [{"quantity": "standard potential against the hydrogen electrode, in V, with 12 outer waters", "methods_and_checks": ["Single points in def2-TZVPD and SMD water, with any CCSD(T) in a local approximation (DLPNO) and near its basis limit, on B3LYP-D4's structures and vibrations of the lowest forms that a learned potential proposed, at 25 °C. Any CCSD(T) has ωB97M-V's outer waters. All methods share their arrangements, which scatter by about 6 kJ/mol a solute, so small differences between members may be chance. Against 76 potentials that were measured, or follow from measured constants, ωB97M-V's values with 12 outer waters were 0.20 V off on average (34% of their mean size), with a mean error of +0.12. The other methods' average misses were: PBE0-D3(BJ) 0.19, r²SCAN-D4 0.31, CCSD(T) 0.08 (on 12). Between like-charged cases that differ only in the ion or the ligand, the 104 changes were off by 35% of their measured mean size, and 96% of the 83 of 0.2 V or more had the right sign. Within one oxidation state, the 46 changes were off by 14% of their measured mean size, and 100% of the 35 of 0.2 V or more had the right sign. The check of ωB97M-V, whose marks were 0.3 V, 50% and 85%, was passed."], "members": [{"member": "q = +1", "note": "[VOCl(H₂O)₄]⁺ + e⁻ ⇌ [VCl(OH)₂(H₂O)₃].", "ωB97M-V": 0.41, "PBE0-D3(BJ)": 0.36, "r²SCAN-D4": -0.01}, {"member": "q = 0", "note": "[VOCl(OH)(H₂O)₂] + e⁻ ⇌ [VCl(OH)₃(H₂O)]⁻.", "ωB97M-V": 0.06, "PBE0-D3(BJ)": 0.02, "r²SCAN-D4": -0.36}], "agreement": {"margin": 0.05, "all methods": {"on_each_member's_sign": {"agree": 0, "disagree": 1, "too_close_to_tell": 1}, "on_each_pair's_order": {"agree": 1, "disagree": 0}}, "PBE0-D3(BJ) against ωB97M-V": {"on_each_member's_sign": {"agree": 1, "disagree": 0, "too_close_to_tell": 1}, "on_each_pair's_order": {"agree": 1, "disagree": 0}, "mean_difference": -0.045, "mean_absolute_difference_as_percent_of_the_mean_size": 19.1, "mean_absolute_difference_in_changes_between_members_as_percent_of_their_mean_size": 2.9}, "r²SCAN-D4 against ωB97M-V": {"on_each_member's_sign": {"agree": 0, "disagree": 1, "too_close_to_tell": 1}, "on_each_pair's_order": {"agree": 1, "disagree": 0}, "mean_difference": -0.42, "mean_absolute_difference_as_percent_of_the_mean_size": 178.7, "mean_absolute_difference_in_changes_between_members_as_percent_of_their_mean_size": 0.0}}}, {"quantity": "standard potential against the hydrogen electrode, in V, with no outer waters", "methods_and_checks": ["Single points in def2-TZVPD and SMD water, with any CCSD(T) in a local approximation (DLPNO) and near its basis limit, on B3LYP-D4's structures and vibrations of the lowest forms that a learned potential proposed, at 25 °C. Each species' form was chosen by ωB97M-V, allowing for outer waters, and so needn't be its lowest without them, or in another method. Against 76 potentials that were measured, or follow from measured constants, ωB97M-V's values with no outer waters were 0.47 V off on average (83% of their mean size), with a mean error of +0.43. The other methods' average misses were: PBE0-D3(BJ) 0.36, r²SCAN-D4 0.27, LC-ωPBE-D3(BJ) 0.44, CCSD(T) 0.29 (on 12). Between like-charged cases that differ only in the ion or the ligand, the 104 changes were off by 29% of their measured mean size, and 99% of the 83 of 0.2 V or more had the right sign. Within one oxidation state, the 46 changes were off by 18% of their measured mean size, and 100% of the 35 of 0.2 V or more had the right sign. The check of ωB97M-V, whose marks were 0.3 V, 50% and 85%, was missed."], "members": [{"member": "q = +1", "note": "[VOCl(H₂O)₄]⁺ + e⁻ ⇌ [VCl(OH)₂(H₂O)₃].", "ωB97M-V": 0.5, "PBE0-D3(BJ)": 0.27, "r²SCAN-D4": -0.07, "LC-ωPBE-D3(BJ)": 0.31}, {"member": "q = 0", "note": "[VOCl(OH)(H₂O)₂] + e⁻ ⇌ [VCl(OH)₃(H₂O)]⁻.", "ωB97M-V": 0.23, "PBE0-D3(BJ)": -0.03, "r²SCAN-D4": -0.38, "LC-ωPBE-D3(BJ)": 0.05}], "agreement": {"margin": 0.05, "all methods": {"on_each_member's_sign": {"agree": 0, "disagree": 2}, "on_each_pair's_order": {"agree": 1, "disagree": 0}}, "PBE0-D3(BJ) against ωB97M-V": {"on_each_member's_sign": {"agree": 1, "disagree": 0, "too_close_to_tell": 1}, "on_each_pair's_order": {"agree": 1, "disagree": 0}, "mean_difference": -0.245, "mean_absolute_difference_as_percent_of_the_mean_size": 67.1, "mean_absolute_difference_in_changes_between_members_as_percent_of_their_mean_size": 11.1}, "r²SCAN-D4 against ωB97M-V": {"on_each_member's_sign": {"agree": 0, "disagree": 2}, "on_each_pair's_order": {"agree": 1, "disagree": 0}, "mean_difference": -0.59, "mean_absolute_difference_as_percent_of_the_mean_size": 161.6, "mean_absolute_difference_in_changes_between_members_as_percent_of_their_mean_size": 14.8}, "LC-ωPBE-D3(BJ) against ωB97M-V": {"on_each_member's_sign": {"agree": 1, "disagree": 0, "too_close_to_tell": 1}, "on_each_pair's_order": {"agree": 1, "disagree": 0}, "mean_difference": -0.185, "mean_absolute_difference_as_percent_of_the_mean_size": 50.7, "mean_absolute_difference_in_changes_between_members_as_percent_of_their_mean_size": 3.7}}}]}